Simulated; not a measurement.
{"formula": "K2SrP2O6", "space_group": "C2/m", "property": "lattice thermal conductivity", "of": {"temperature_K": 300}, "method": {"name": "the phonons' Boltzmann equation with three-phonon, four-phonon and isotope scattering, and wave-like tunnelling between branches, on forces from r²SCAN", "program": "The DFT code, and phono3py 4.13, with our own scripts for the force constants, the four-phonon rates and the isotopes' scattering", "known_error": "In our test of r²SCAN near 300 K on 44 crystals that are bonded in three dimensions, it lay typically 13% above single crystals' measured values and 50% above polycrystals', and one in ten was off by a factor of 2. Our first tests had four-phonon rates from the quartic constants alone. With this record's method, on r²SCAN's or r²SCAN+rVV10's forces from the DFT code, 68 crystals' conductivities near 300 K lay a median of 12% above their measured values, and missed them by a factor of 1.3 on average. Most of those have no molecular ion."}, "notes": ["The crystal is taken as perfectly ordered, and any mixing of its elements on one kind of site, as in a solid solution, would usually lower the conductivity, and greatly if their masses differ widely.", "The conductivity is a mean over directions, for the perfect lattice as it is at 0 K, whether or not that survives to this temperature.", "The force constants were fitted to the forces in 128 randomly displaced supercells, with Born charges found by perturbation theory with r²SCAN.", "The strongest bonds set the cubic forces' share, which says little of a loosely held atom.", "The carriers' medians are weighted by the heat that each mode carries, and that of the free path needn't be the product of the other two. These medians follow whichever modes still carry the heat, so more scattering can raise them.", "Branches are counted from the lowest at each wavevector.", "The phonons' mesh has 810 wavevectors, and a listed mode's share of the heat is that of all its equivalent wavevectors together. The modes nearest Γ also stand for the longer waves that the mesh misses, so their shares, and those of the lowest frequencies, depend on the mesh. The four-phonon rates are sampled at random, so the lifetime and share of a mode that is scattered mostly that way can be far off.", "Tunnelling between branches is in the conductivity, and is left out of the shares of the heat and of the medians.", "An element's sites are numbered in the order in which the structure lists them.", "Wavevectors q are in the reciprocal axes of the conventional cell.", "The remaining notes are on the crystal's structure and ground state.", "The gap in r²SCAN is typically 20 to 30% too narrow, by our tests."], "structure": {"cell": {"a": 10.23, "b": 5.882, "c": 6.93, "beta": 123.21}, "sites": [["K", "4i", 0.2109, 0, 0.6921], ["Sr", "2a", 0, 0, 0], ["P", "4i", 0.464, 0, 0.3198], ["O", "4i", 0.2853, 0, 0.1703], ["O", "8j", 0.0337, 0.2836, 0.2871]], "relaxed_in": "r²SCAN", "starting_structure": "a calculated one from the Alexandria database"}, "values": {"conductivity_W_per_m_K": 1.9, "conductivity_by_axis_W_per_m_K": {"a": 2.2, "b": 1.8, "c": 2.0}, "principal_conductivities_W_per_m_K": [1.7, 1.8, 2.3], "isotopically_pure_conductivity_W_per_m_K": 1.9, "conductivity_in_100_nm_grains_W_per_m_K": 1.7, "conductivity_by_axis_within_one_100_nm_grain_W_per_m_K": {"a": 2.0, "b": 1.6, "c": 1.8}, "frequency_below_which_heat_is_carried_in_100_nm_grains_cm-1": {"50%": 79, "90%": 537}, "percent_of_heat_by_the_lowest_three_branches_in_100_nm_grains": 57, "lattice_thermal_diffusivity_mm2_per_s": 0.99, "isochoric_heat_capacity_MJ_per_m3_K": 1.93, "heat_carriers": {"median_free_path_nm": 8.4, "median_speed_km_per_s": 2.7, "median_lifetime_ps": 3.2, "percent_of_heat_capacity_that_carries_half_the_heat": 1.8}, "frequency_below_which_heat_is_carried_cm-1": {"50%": 72, "90%": 535}, "percent_of_heat_by_frequency_cm-1": {"0 to 100": 63, "100 to 200": 17, "200 to 300": 2, "300 to 400": 1, "400 to 500": 1, "500 to 600": 12, "over 600": 5}, "percent_of_heat_by_branch": {"1": 21, "2": 22, "3": 17, "4": 2, "5": 1, "6": 1, "7 to 33": 35}, "modes_that_carry_the_most_heat": [{"branch": 1, "at": "q = (0, 0, 1/9)", "equivalent_wavevectors": 2, "frequency_cm-1": 21, "speed_km_per_s": 4.1, "lifetime_ps": 20, "percent_of_heat": 2.0}, {"branch": 3, "at": "q = (0, 1/9, 0)", "equivalent_wavevectors": 2, "frequency_cm-1": 37, "speed_km_per_s": 5.7, "lifetime_ps": 9.1, "percent_of_heat": 1.9}, {"branch": 3, "at": "q = (1/5, 1/9, −1/9)", "equivalent_wavevectors": 4, "frequency_cm-1": 53, "speed_km_per_s": 5.4, "lifetime_ps": 4.9, "percent_of_heat": 1.6}, {"branch": 2, "at": "q = (1/5, 0, −1/9)", "equivalent_wavevectors": 2, "frequency_cm-1": 27, "speed_km_per_s": 3.8, "lifetime_ps": 16, "percent_of_heat": 1.6}, {"branch": 3, "at": "q = (1/5, 0, −1/9)", "equivalent_wavevectors": 2, "frequency_cm-1": 38, "speed_km_per_s": 5.5, "lifetime_ps": 7.8, "percent_of_heat": 1.6}, {"branch": 2, "at": "q = (0, 1/9, 1/9)", "equivalent_wavevectors": 4, "frequency_cm-1": 28, "speed_km_per_s": 3.3, "lifetime_ps": 12, "percent_of_heat": 1.4}, {"branch": 3, "at": "q = (0, 0, 1/9)", "equivalent_wavevectors": 2, "frequency_cm-1": 34, "speed_km_per_s": 5.6, "lifetime_ps": 6.7, "percent_of_heat": 1.3}, {"branch": 1, "at": "q = (1/5, 1/9, −1/9)", "equivalent_wavevectors": 4, "frequency_cm-1": 29, "speed_km_per_s": 3.0, "lifetime_ps": 12, "percent_of_heat": 1.2}], "heat_capacity_weighted_anharmonic_linewidth_percent_of_frequency": 3.3, "that_linewidth_without_four_phonon_scattering_percent": 2.1, "cubic_forces_at_classical_thermal_displacements_percent_of_harmonic": 15, "four_phonon_percent_of_heat_carrying_phonons_scattering": 23, "tunnelling_percent_of_conductivity": 14}, "ground_state": {"method": "r²SCAN", "program": "dft", "energy_above_hull_meV_per_atom": 21, "magnetic_order": "none"}, "notes_on_the_results": {"notes": ["The isotopes' scattering is by Tamura's formula, with each atom's density of modes from our own sum over 30,303 wavevectors, in place of phono3py's widths.", "The four-phonon rates are our own sum of the golden rule. Beside the quartic constants, their amplitude has the cubic ones in second order, which cancel much of the quartic term where stiff bonds swing. Here four-phonon scattering still gives much of the mean linewidth. Small errors in the fitted constants can spoil that cancellation, so the linewidth may be too high, and the conductivity too low.", "Resonances, which the three-phonon rates already count, are subtracted from the four-phonon ones, and a rate that then falls below zero is set to zero.", "The direction of the lowest principal value lies 17° from the normal to a and b.", "The conductivity would be 38% higher without four-phonon scattering, and unchanged in the relaxation-time approximation.", "Our own correction for the longest sound waves, which phono3py's mesh samples poorly, gives 9% of the conductivity.", "The grains' walls are taken to scatter every phonon. The conductivity in grains includes 0.26 W/(m K) of tunnelling, which was calculated again with the walls' scattering added to the modes' widths. The values by axis within one grain include tunnelling.", "Tunnelling isn't calculated again for the mean values without four-phonon scattering and with one isotope of each element, but is held at 0.26 W/(m K).", "By the fitted force constants, the lowest optical mode at Γ is 77 cm⁻¹, with 82% of its kinetic energy on O (72% on O2 and 11% on O1) and 15% on P; and the lowest mode of the waves that double the cell, at q = (0, 0, 1/2), is 54 cm⁻¹, with 39% of its kinetic energy on O (21% on O2 and 18% on O1), 31% on Sr, 20% on K and 10% on P. A mode can be low because its atoms are heavy, so these shares needn't show which atom is held most loosely.", "A separate calculation of its harmonic spectrum, by frozen waves, found no imaginary mode at its own wavevectors."]}, "run_times": {"this_property": ["Drawing of randomly displaced supercells: 2 s on 4 vCPUs (Intel Xeon).", "r²SCAN single point, 76 runs: from 12 s (33 atoms, 6 k-points) to 34 s (44 atoms, 6 k-points) on 4 vCPUs (Intel Xeon), summing to 26 min.", "r²SCAN single point, 56 runs: from 4 s to 21 s (both of those: 55 atoms, 6 k-points) on 16 vCPUs, summing to 9.5 min.", "r²SCAN DFPT permittivity and Born charges with their ground state (11 atoms, 60 k-points, further k-points of its own for the field's response): 4 s on 16 vCPUs (AMD EPYC).", "phono3py and our own script, phonon Boltzmann transport with three-phonon scattering and randomly sampled four-phonon processes, after a fit of force constants to given forces (11 atoms, 810 three-phonon q-points): 14 min on 16 vCPUs (Intel Xeon).", "Together these used 8.1 vCPU-hours."]}}